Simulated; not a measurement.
{"formula": "Gd4B4O11F2", "space_group": "C2/c", "property": "electronic permittivity and Born charges", "method": {"name": "HSE06 perturbation theory, with the ions held, on the structure from r²SCAN, in its magnetic order", "program": "dft", "known_error": "In our tests of HSE06 on 15 magnetic insulators, beside four in which it gave no value or didn't finish, the electronic permittivity was typically 6% from the measured one, and no crystal's mean error was much over 10%, except in two compounds of Eu, whose values were 20 and 51% too high."}, "notes": ["The indices and the reflectance, at normal incidence, hold well below the gap and above the vibrations, and the polarisability is by Clausius and Mossotti's relation. A single permittivity is a mean over directions, and the single index and the reflectance follow from the mean electronic permittivity. The principal indices are listed lowest first, and the birefringence is their spread.", "Tensors have x along a and y in the plane of a and b, and a Born tensor is that of the atom at its site's listed position, with a row for each direction of the field. An element's sites are numbered in the structure's order.", "The structure's stability wasn't tested in HSE06.", "The remaining notes are on the crystal's structure and ground state.", "The gap in r²SCAN is typically 20 to 30% too narrow, by our tests.", "r²SCAN can choose the wrong magnetic order, or give one to a crystal that really has none."], "caution": "The crystal's structure or ground state is in some doubt; see the notes after the results.", "values": {"electronic_permittivity": 3.44, "refractive_index": 1.86, "principal_refractive_indices": [1.837, 1.853, 1.878], "birefringence": 0.041, "reflectance_below_the_gap": 0.09, "electronic_polarisability_Å3_per_formula_unit": 23.2, "electronic_permittivity_tensor": [[3.37, 0, -0.02], [0, 3.43, 0], [-0.02, 0, 3.52]], "born_charges_e": [{"site": "Gd1", "mean": 4.0, "tensor": [[3.78, 0.01, -0.02], [0.03, 3.95, 0.01], [-0.05, -0.05, 4.28]]}, {"site": "Gd2", "mean": 3.92, "tensor": [[4.28, -0.16, 0.01], [-0.19, 3.72, 0.04], [0.01, 0.03, 3.77]]}, {"site": "B1", "mean": 2.51, "tensor": [[2.44, -0.04, 0.03], [0.06, 2.79, -0.08], [0.05, 0.05, 2.29]]}, {"site": "B2", "mean": 2.31, "tensor": [[1.17, 0.27, -0.32], [0.21, 2.7, 0.09], [-0.33, 0.09, 3.06]]}, {"site": "O1", "mean": -2.09, "tensor": [[-2.59, 0, 0.22], [0, -1.86, 0], [0.27, 0, -1.81]]}, {"site": "O2", "mean": -2.03, "tensor": [[-1.62, -0.21, -0.04], [-0.21, -2.33, 0.13], [-0.1, 0.15, -2.15]]}, {"site": "O3", "mean": -1.98, "tensor": [[-1.45, 0.04, 0.06], [-0.02, -1.87, 0.42], [0, 0.38, -2.62]]}, {"site": "O4", "mean": -2.1, "tensor": [[-1.77, 0.08, 0.23], [0.07, -2.57, 0.18], [0.2, 0.2, -1.96]]}, {"site": "O5", "mean": -2.04, "tensor": [[-1.7, 0, 0.33], [0, -2.01, -0.4], [0.41, -0.45, -2.41]]}, {"site": "O6", "mean": -2.11, "tensor": [[-2.25, 0.16, -0.3], [0.15, -1.93, -0.24], [-0.27, -0.2, -2.16]]}, {"site": "F", "mean": -1.43, "tensor": [[-1.59, -0.02, -0.09], [-0.02, -1.52, 0.01], [-0.04, 0.05, -1.2]]}]}, "structure": {"cell": {"a": 13.598, "b": 4.638, "c": 13.734, "beta": 91.19}, "sites": [["Gd", "8f", 0.0591, 0.0208, 0.3705], ["Gd", "8f", 0.2202, 0.0181, 0.13], ["B", "8f", 0.0931, 0.4767, 0.214], ["B", "8f", 0.0955, 0.454, 0.5247], ["O", "4e", 0, 0.3467, 0.25], ["O", "8f", 0.0796, 0.1648, 0.535], ["O", "8f", 0.0877, 0.3686, 0.1057], ["O", "8f", 0.0989, 0.2206, 0.7246], ["O", "8f", 0.1144, 0.4402, 0.9343], ["O", "8f", 0.1742, 0.3153, 0.257], ["F", "8f", 0.2305, 0.0247, 0.4232]], "relaxed_in": "r²SCAN", "starting_structure": "a calculated one from the Materials Project"}, "ground_state": {"method": "r²SCAN", "program": "dft", "energy_above_hull_meV_per_atom": 16, "magnetic_order": "antiferromagnetic", "kind_of_order_is_decided_in_this_method": false}, "notes_on_the_results": {"notes": ["The remaining notes are on the crystal's structure and ground state.", "The magnetic order is undecided, since the lowest states are too close to rank with confidence.", "The gap depends on the order: in r²SCAN and on the same k-points, another state, with a net moment of 7.0 μB per formula unit, has a gap that is 0.06 eV narrower."]}, "run_times": {"this_property": ["HSE06 single point (42 atoms, 15 k-points, spin-polarised): 2.8 min on 16 vCPUs (Intel Xeon).", "HSE06 DFPT permittivity and Born charges with their ground state (42 atoms, 15 k-points, further k-points of its own for the field's response, spin-polarised): 31 min on 32 vCPUs (Intel Xeon).", "Together these used 17 vCPU-hours."]}}